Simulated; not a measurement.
{"formula": "Cu2InAlSe2S2", "space_group": "P1", "property": "lattice thermal conductivity", "of": {"temperature_K": 300}, "method": {"name": "the phonons' Boltzmann equation with three-phonon, four-phonon and isotope scattering, and wave-like tunnelling between branches, on forces from r²SCAN", "program": "The DFT code, phono3py 4.13 and FourPhonon 1.3, with our own scripts for the force constants", "known_error": "In our test of r²SCAN near 300 K on 44 crystals that are bonded in three dimensions, it lay typically 13% above single crystals' measured values and 50% above polycrystals', and one in ten was off by a factor of 2."}, "notes": ["In and Al are ordered here on sites with like surroundings, over which a real sample may mix them at random. The conductivity is the ordered model's. Scattering by disorder is left out, so the disordered alloy's may be several times lower, above all where it mixes unlike masses.", "The conductivity is a mean over directions, for the perfect lattice as it is at 0 K, whether or not that survives to this temperature.", "The force constants were fitted to the forces in 296 randomly displaced supercells, with Born charges found by perturbation theory with r²SCAN.", "The strongest bonds set the cubic forces' share, which says little of a loosely held atom.", "The carriers' medians are weighted by the heat that each mode carries, and that of the free path needn't be the product of the other two. These medians follow whichever modes still carry the heat, so more scattering can raise them.", "Branches are counted from the lowest at each wavevector.", "The phonons' mesh has 1,521 wavevectors, and a listed mode's share of the heat is that of all its equivalent wavevectors together. The modes nearest Γ also stand for the longer waves that the mesh misses, so their shares, and those of the lowest frequencies, depend on the mesh.", "Tunnelling between branches is in the conductivity, and is left out of the shares of the heat and of the medians.", "An element's sites are numbered in the order in which the structure lists them.", "Wavevectors q are in the reciprocal axes of the conventional cell.", "The remaining notes are on the crystal's structure and ground state.", "r²SCAN puts Cu's and Ag's filled d levels too high, so such a compound's gap is typically 0.6 to 1.1 eV too narrow, and can close."], "values": {"conductivity_W_per_m_K": 5.0, "conductivity_by_axis_W_per_m_K": {"a": 5.0, "b": 4.9, "c": 5.2}, "principal_conductivities_W_per_m_K": [4.8, 5.0, 5.2], "isotopically_pure_conductivity_W_per_m_K": 5.1, "conductivity_in_100_nm_grains_W_per_m_K": 2.1, "conductivity_by_axis_within_one_100_nm_grain_W_per_m_K": {"a": 2.1, "b": 2.1, "c": 2.2}, "frequency_below_which_heat_is_carried_in_100_nm_grains_cm-1": {"50%": 42, "90%": 69}, "percent_of_heat_by_the_lowest_three_branches_in_100_nm_grains": 89, "lattice_thermal_diffusivity_mm2_per_s": 2.8, "isochoric_heat_capacity_MJ_per_m3_K": 1.78, "heat_carriers": {"median_free_path_nm": 140, "median_speed_km_per_s": 2.4, "median_lifetime_ps": 52, "percent_of_heat_capacity_that_carries_half_the_heat": 0.32}, "frequency_below_which_heat_is_carried_cm-1": {"50%": 31, "90%": 54}, "percent_of_heat_by_frequency_cm-1": {"0 to 20": 26, "20 to 30": 21, "30 to 40": 21, "40 to 50": 18, "50 to 60": 8, "60 to 70": 2, "over 70": 4}, "percent_of_heat_by_branch": {"1": 42, "2": 33, "3": 21, "4": 1, "5": 1, "6": 1, "7 to 24": 3}, "modes_that_carry_the_most_heat": [{"branch": 1, "at": "q = (0, 1/13, 0)", "equivalent_wavevectors": 2, "frequency_cm-1": 11, "speed_km_per_s": 2.9, "lifetime_ps": 350, "percent_of_heat": 3.1}, {"branch": 1, "at": "q = (1/13, 0, 0)", "equivalent_wavevectors": 2, "frequency_cm-1": 11, "speed_km_per_s": 2.6, "lifetime_ps": 390, "percent_of_heat": 2.9}, {"branch": 3, "at": "q = (1/13, 0, 0)", "equivalent_wavevectors": 2, "frequency_cm-1": 25, "speed_km_per_s": 4.7, "lifetime_ps": 100, "percent_of_heat": 2.4}, {"branch": 3, "at": "q = (0, 1/13, 0)", "equivalent_wavevectors": 2, "frequency_cm-1": 25, "speed_km_per_s": 4.7, "lifetime_ps": 89, "percent_of_heat": 2.2}, {"branch": 2, "at": "q = (1/13, 1/13, −1/9)", "equivalent_wavevectors": 2, "frequency_cm-1": 19, "speed_km_per_s": 3.0, "lifetime_ps": 190, "percent_of_heat": 2.0}, {"branch": 3, "at": "q = (1/13, 0, −1/9)", "equivalent_wavevectors": 2, "frequency_cm-1": 31, "speed_km_per_s": 4.6, "lifetime_ps": 72, "percent_of_heat": 1.9}, {"branch": 3, "at": "q = (0, 1/13, −1/9)", "equivalent_wavevectors": 2, "frequency_cm-1": 31, "speed_km_per_s": 4.7, "lifetime_ps": 68, "percent_of_heat": 1.9}, {"branch": 2, "at": "q = (1/13, 0, 0)", "equivalent_wavevectors": 2, "frequency_cm-1": 15, "speed_km_per_s": 2.9, "lifetime_ps": 210, "percent_of_heat": 1.8}], "heat_capacity_weighted_anharmonic_linewidth_percent_of_frequency": 2.8, "cubic_forces_at_classical_thermal_displacements_percent_of_harmonic": 21, "four_phonon_percent_of_heat_carrying_phonons_scattering": 12, "tunnelling_percent_of_conductivity": 2}, "structure": {"cell": {"a": 5.549, "b": 5.551, "c": 6.771, "alpha": 114.16, "beta": 113.85, "gamma": 89.99}, "sites": [["Cu", "1a", 0, 0, 0], ["Cu", "1a", 0.2832, 0.7797, 0.4997], ["In", "1a", 0.7431, 0.2795, 0.4994], ["Al", "1a", 0.5016, 0.5426, 0.9993], ["Se", "1a", 0.1521, 0.1461, 0.7635], ["Se", "1a", 0.8877, 0.4157, 0.2354], ["S", "1a", 0.3633, 0.8808, 0.2343], ["S", "1a", 0.6178, 0.6704, 0.7644]], "relaxed_in": "r²SCAN", "starting_structure": "a calculated one from the Open Quantum Materials Database"}, "ground_state": {"method": "r²SCAN", "program": "dft", "energy_above_hull_meV_per_atom": 42, "magnetic_order": "none"}, "notes_on_the_results": {"notes": ["The direction of the lowest principal value lies 23° from the normal to a and c.", "The conductivity would be 15% higher without four-phonon scattering, and unchanged in the relaxation-time approximation.", "Our own correction for the longest sound waves, which phono3py's mesh samples poorly, gives 17% of the conductivity.", "The grains' walls are taken to scatter every phonon. The conductivity in grains includes 0.09 W/(m K) of tunnelling, which was calculated again with the walls' scattering added to the modes' widths. The values by axis within one grain include tunnelling.", "By the fitted force constants, the lowest optical mode at Γ is 67 cm⁻¹, with 58% of its kinetic energy on Cu (38% on Cu1 and 19% on Cu2), 21% on Se (12% on Se1) and 15% on In; and the lowest mode of the waves that double the cell, at q = (1/2, 1/2, 0), is 52 cm⁻¹, with 32% of its kinetic energy on Cu (17% on Cu1 and 15% on Cu2), 32% on Se (17% on Se2 and 15% on Se1) and 31% on In. A mode can be low because its atoms are heavy, so these shares needn't show which atom is held most loosely.", "A separate calculation of its harmonic spectrum, by frozen waves, found no imaginary mode at its own wavevectors."]}, "run_times": {"this_property": ["Drawing of randomly displaced supercells: 3 s on 4 vCPUs (AMD EPYC).", "r²SCAN single point, 104 runs: from 9 s (40 atoms, 9 k-points) to 26 s (40 atoms, 24 k-points) on 16 vCPUs, summing to 22 min.", "r²SCAN single point, 196 runs: from 12 s (24 atoms, 9 k-points) to 33 s (32 atoms, 9 k-points) on 4 vCPUs (AMD EPYC), summing to 79 min.", "r²SCAN DFPT permittivity and Born charges with their ground state (8 atoms, 150 k-points, 800-point k-mesh for the density and further k-points of its own for the field's response): 3.6 min on 16 vCPUs (AMD EPYC).", "phono3py and FourPhonon, phonon Boltzmann transport with three-phonon scattering and randomly sampled four-phonon processes, after a fit of force constants to given forces (8 atoms, 1,521 three-phonon q-points): 20 min on 16 vCPUs (AMD EPYC).", "Together these used 17 vCPU-hours."]}}